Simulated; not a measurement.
{"formula": "Zr3FeZn2", "space_group": "Cmmm", "property": "magnetic ordering temperature, exchange couplings and magnons", "method": {"name": "r²SCAN linear response, with a classical Monte Carlo", "program": "The DFT code and UppASD 6.0.2"}, "notes": ["The spins are turned slightly, with all the electrons free to relax, and the energy is mapped on E = −Σ J e·e over pairs of unit vectors, so a positive J favours parallel spins.", "The Curie–Weiss temperature is much rougher than an ordering temperature, and can have the wrong sign where couplings compete.", "A coupling's neighbours are the number of such pairs that an atom of its first site has, on average.", "An element's sites are numbered as they come in the structure.", "The remaining notes are on the crystal's structure and ground state.", "r²SCAN puts the magnetic metals Cr, Fe and Co too low in energy beside many of their compounds, so one that has been made can seem unstable, most of all where that element is among its competing phases.", "r²SCAN can give a metal moments that are too large, or that the real one lacks, and can choose the wrong order."], "caution": "Some of these results are doubtful; see the notes after them.", "values": {"curie_temperature_K": 470, "mean_field_temperature_K": 679, "curie_weiss_temperature_K": 679, "model_keeps_the_order": true, "magnon_bandwidth_meV": 343, "mean_spins_by_hirshfeld_partitioning_μB": {"Fe": 1.72}, "chief_couplings": [{"pair": "Fe–Fe", "distance_Å": 3.39, "neighbours": 2, "J_meV": 52.2}, {"pair": "Fe–Fe", "distance_Å": 4.52, "neighbours": 1, "J_meV": 10.8}, {"pair": "Fe–Fe", "distance_Å": 4.66, "neighbours": 2, "J_meV": 9.5}, {"pair": "Fe–Fe", "distance_Å": 6.49, "neighbours": 2, "J_meV": 2.4}, {"pair": "Fe–Fe", "distance_Å": 6.59, "neighbours": 2, "J_meV": 2.8}, {"pair": "Fe–Fe", "distance_Å": 7.41, "neighbours": 2, "J_meV": 2.4}, {"pair": "Fe–Fe", "distance_Å": 7.41, "neighbours": 4, "J_meV": -0.5}]}, "structure": {"cell": {"a": 4.664, "b": 13.963, "c": 6.589}, "sites": [["Zr", "4k", 0, 0, 0.244], ["Zr", "8n", 0, 0.3293, 0.2395], ["Fe", "4i", 0, 0.1618, 0], ["Zn", "2b", 0.5, 0, 0], ["Zn", "2c", 0.5, 0, 0.5], ["Zn", "4j", 0, 0.1639, 0.5]], "relaxed_in": "r²SCAN", "starting_structure": "a calculated one from the Alexandria database"}, "ground_state": {"method": "r²SCAN", "program": "dft", "energy_above_hull_meV_per_atom": 46, "magnetic_order": "ferrimagnetic"}, "notes_on_the_results": {"notes": ["In this calculation it is a metal. The moments on Zr1 (0.40 μB) and Zr2 (0.51 μB) count as induced, and not as spins. Induced moments are by Hirshfeld's partitioning. The spins of Fe are given the atoms' own moments, by Hirshfeld's partitioning, since the DFT code's figure for the moment that turns with each is much smaller, or of the other sign. The magnons depend on that choice, and are rough.", "All of one atom's couplings add up to: Fe +176 meV. The model fades them out between 12 and 24 Å, and each sum is of the faded ones, though the chief couplings are given whole.", "In the model this order is stable against every small turn, so no spiral, canting or other order lies lower.", "The magnons are from linear spin-wave theory without anisotropy, and the stiffness D of ħω = Dq² is 10700 meV Å², the geometric mean of three principal values that run from 6800 to 15000. That is an exchange stiffness A of 6.2 pJ/m. The stiffness is for the crystal's own net moment, which is 0.09 times the sum of the model's spins. With the two so far apart, neither stiffness is given as a value. The higher magnons would be broadened by the electrons' spin flips.", "The response is on a k-mesh of 576 points, with a smearing of 0.1 eV.", "A metal's distant couplings converge slowly. In our test on 142 metals of up to 16 atoms, by the force theorem, a k-mesh 1.5 times as fine, with the couplings faded out by 36 Å, changed the mean-field temperature by a median 1%. It changed those stiffnesses and magnon speeds that we would give as values by a median 3%, and one in ten by over 14%, and it reversed the order's stability against small turns in 9 of the metals.", "The remaining notes are on the crystal's structure and ground state.", "Another structure of this formula, one from Alexandria in space group P4/mmm, lies 14 meV per atom below the crystal."]}, "run_times": {"this_property": ["r²SCAN single point (12 atoms, 72 k-points, spin-polarised, light settings): 18 s on 4 vCPUs (Intel Xeon).", "r²SCAN single point with exchange couplings (12 atoms, 576 k-points, spin-polarised): 9.7 min on 8 vCPUs (Intel Xeon).", "UppASD, classical Heisenberg Monte Carlo temperature scan with the model's ground state and spin waves (2 spins and 544 couplings per cell, supercells of some thousands of spins): 3.8 min on 2 vCPUs (AMD EPYC).", "Together these used 86 vCPU-minutes."]}}